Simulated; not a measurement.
{"formula": "HfRuSn", "space_group": "Pnma", "property": "relaxed structure and formation energy", "method": {"name": "r²SCAN", "program": "dft", "known_error": "On alloys and other crystals with few anions or none in our tests, it missed measured formation enthalpies by 0.05 eV per atom and volumes by 1.5% on average. Its competing phases and elements may have used any of our builds. Put on one zero, their energies agreed within 0.13 meV per atom in nine of ten, but about one magnetic run in fifty ended in another state."}, "notes": ["The values with spin–orbit coupling rest on a further run, with no atom moved. All the others leave it out.", "The hull is built from a list of measured and predicted phases of these elements, in the same method. Most of those were relaxed by a learned potential and then loosely by DFT, which in a few left the potential's cell as it was.", "In our tests the cohesive energies of 22 transition metals missed by 0.4 eV per atom on average, and a compound carries its elements' errors in proportion.", "The states at the Fermi level are averaged over about 0.1 eV.", "The formation energy is relative to hcp Hf, hcp Ru and grey Sn.", "r²SCAN puts grey tin, the reference for Sn, about 0.1 eV per atom too far below white tin, the metal (against the real difference in Mehl et al., arXiv:2010.07168). So a metal's formation energy can be about 0.1 eV too high for each Sn atom, as our fit to measured intermetallics also finds, with a wide scatter. That changes its energy above the hull only where elemental Sn is a competing phase."], "caution": "Some of these results are doubtful; see the notes after them.", "structure": {"cell": {"a": 6.685, "b": 4.535, "c": 7.573}, "sites": [["Hf", "4c", -0.0099, 0.25, 0.2325], ["Ru", "4c", 0.1514, 0.25, 0.5578], ["Sn", "4c", 0.2531, 0.25, 0.9002]], "relaxed_in": "r²SCAN", "before_relaxation": {"source": "a guess, made by putting other elements into a known structure and scaling its cell", "space_group": "Pnma", "cell": {"a": 6.715, "b": 4.353, "c": 8.002}, "sites": [["Hf", "4c", 0.0197, 0.25, 0.1863], ["Ru", "4c", 0.1651, 0.25, 0.5559], ["Sn", "4c", 0.2759, 0.25, 0.8758]]}}, "values": {"formation_energy_eV_per_atom": -0.45, "energy_above_hull_meV_per_atom": 137, "cohesive_energy_eV_per_atom": 5.76, "band_gap_eV": 0.0, "states_at_fermi_level_per_eV_per_atom": 0.19, "unenhanced_sommerfeld_coefficient_mJ_per_K2_per_mol_of_atoms": 0.44, "density_g_per_cm3": 11.52, "volume_Å3_per_atom": 19.13, "magnetic_order": "none", "formation_energy_with_spin_orbit_eV_per_atom": -0.45, "band_gap_with_spin_orbit_eV": 0.0, "states_at_fermi_level_with_spin_orbit_per_eV_per_atom": 0.18, "dimensions_of_bonding": 3, "is_polar": false, "nearest_neighbours_Å": {"Ru–Sn": 2.64, "Hf–Ru": 2.69}, "neighbours": {"Hf": "4 Ru (1 at 2.69, 2 at 2.93 and 1 at 3.16 Å), 6 Sn at 2.97 to 3.20 Å and 2 Hf at 3.35 Å", "Ru": "4 Sn (2 at 2.64 and 2 at 2.68 Å), 4 Hf (1 at 2.69, 2 at 2.93 and 1 at 3.16 Å) and 2 Ru at 3.16 Å", "Sn": "4 Ru (2 at 2.64 and 2 at 2.68 Å) and 6 Hf at 2.97 to 3.20 Å"}, "lowest_mixture_of_other_formulas": [{"formula": "Ru2HfSn", "space_group": "Fm-3m", "share_of_atoms": 0.667, "formation_energy_eV_per_atom": -0.683, "structure_is_from": "the Materials Project"}, {"formula": "Hf5Sn4", "space_group": "P6_3/mcm", "share_of_atoms": 0.25, "formation_energy_eV_per_atom": -0.436, "structure_is_from": "the Materials Project"}, {"formula": "HfSn2", "space_group": "P6_222", "share_of_atoms": 0.083, "formation_energy_eV_per_atom": -0.264, "structure_is_from": "the Materials Project"}], "energy_above_that_mixture_meV_per_atom": 137}, "notes_on_the_results": {"notes": ["DFT reaches this structure both by itself and after a learned potential has taken the relaxation's first steps. No distortion of lower symmetry was looked for, except any that an order of spins or orbitals brings, so the crystal may be unstable against one.", "The crystal's relaxation moved far from the starting structure.", "Another structure of this formula, one built by analogy with a form of HfRuSi, in space group Ima2, lies 22 meV per atom above the crystal.", "No lower state came from starting with parallel spins.", "It has no gap, as the valence and conduction bands overlap, by at least 0.26 eV.", "With spin–orbit coupling it has no gap, as the valence and conduction bands overlap by at least 0.25 eV. Without it there is none, as they overlap by at least 0.26 eV. The two overlaps come from different k-points, so a change in them needn't all be the coupling's."]}, "run_times": {"relaxation_and_ground_state": ["The learned potential PET-MAD, first guess at the structure, which DFT may not use (12 atoms): 17 s on 4 vCPUs (AMD EPYC).", "r²SCAN single point, 5 runs (12 atoms): from 22 s (54 k-points, spin-polarised) to 66 s (144 k-points, spin-polarised, light settings) on 4 vCPUs (Intel Xeon), summing to 3.2 min.", "r²SCAN single point (12 atoms, 400 k-points): 21 s on 16 vCPUs (Intel Xeon).", "r²SCAN relaxation (12 atoms, 168 k-points, 9 steps): 37 s on 16 vCPUs (Intel Xeon).", "r²SCAN relaxation (12 atoms, 72 k-points, 9 steps): 71 s on 4 vCPUs (Intel Xeon).", "r²SCAN single point with band energies, 2 runs (12 atoms, 192 k-points): 20 s (bands at 176 k-points) and 59 s (bands at 559 k-points) on 16 vCPUs (Intel Xeon).", "r²SCAN single point with band energies (12 atoms, 192 k-points, bands at 21 k-points): 39 s on 4 vCPUs (Intel Xeon).", "r²SCAN single point with density of states (12 atoms, 108 k-points, 864-point k-mesh for the density of states): 15 s on 16 vCPUs (Intel Xeon).", "r²SCAN+SOC single point with density of states (12 atoms, 108 k-points, 864-point k-mesh for the density of states): 57 s on 16 vCPUs (Intel Xeon).", "r²SCAN+SOC single point with band energies (12 atoms, 108 k-points, bands at 15 k-points): 25 s on 16 vCPUs (Intel Xeon).", "Together these used 84 vCPU-minutes."]}}